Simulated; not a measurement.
{"property": "adsorption energy", "adsorbate": "H2S", "adsorbate_name": "hydrogen sulfide", "adsorbate_formula": "H2S", "surface": "bare ZrN(100)", "series": ["Adsorption of the hydrides of Si, P, S and Cl on bare ZrN(100), changing the element", "Adsorption of H2S on the bare (100) faces of cubic nitrides and carbides, changing the compound"], "definition": "The energy of the slab with one adsorbate, less those of the relaxed clean slab and the free adsorbate, so that a negative one means binding. It has no zero-point, thermal or spin–orbit term.", "method": "Plane-wave PAW DFT in our DFT code, with a dipole correction and Gaussian smearing of 0.2 eV, extrapolated to none. r²SCAN+rVV10 relaxed the slabs at a cutoff of 570 eV with a shifted 2×2 mesh, and their energies are single points with a Γ-centred 3×3 mesh. rev-vdW-DF2, vdW-DF2 and RPBE each relaxed the lowest structure and its references again, with no search of its own (so a looser form may be lower in it) and with the slab scaled to its own lattice, at 510 eV (570 for vdW-DF2). VASP 6.6.1 repeated the main single points at 600 eV, from two starts of the spins and with a free moment. Its slabs had real-space projectors, and each of their starts began with a rough run in RPBE. The free adsorbate is in a box, at Γ with 0.01 eV of smearing. Our DFT code's cutoffs are the middle of a smooth edge, and its single points have its search for lower electronic states. The slab's runs have no spin.", "slab": "The slab was cut from the bulk crystal, with 4 atomic layers. The lowest 2 are held at the bulk's places. Its cell has 52 Zr and 52 N, and one adsorbate on one side, which is 0.73 per nm².", "search": "The learned potential PET-MAD with D3 and another learned potential proposed poses from 208 starts and 24 further moves. DFT took a few steps in 13 trials, and went on to relax 7. The search was for the whole molecule, and didn't look for its reactions, whose products may lie much lower. Starts were put in contact, so a barrier may lie between the gas and a structure here.", "known_errors": "Against 5 measured energies of small molecules on RuO₂, IrO₂ and TiN, r²SCAN+rVV10 failed our check. It missed them by 0.47 eV on average (41% of their mean), mostly binding too strongly. The other methods' errors in the energies were 31% in rev-vdW-DF2, 17% in vdW-DF2 and 36% in RPBE. None of those adsorbates had S. Against the RPA on its own structures, on Cu, Ru, Mo and TiN, r²SCAN+rVV10 bound molecules more strongly by 0.42 eV on average (44%, in 38 cases), and atoms and radicals by 0.45 eV (12%, in 17). rev-vdW-DF2 did so by 21% and 13%. In 70 random cases, two searches that were at least as thorough as this one differed by over 0.05 eV in five (by up to 1.2 eV, or about 50%), and in a sixth only one of them found a minimum with the molecule whole. So a lower structure is missed in a few per cent or more. In 25 cases, 1.3 to 2 times the area moved the energy by 0.02 eV on average (1%), and 0.19 at most. On ten metallic faces two more held layers moved CO's and O's energies by 0.06 eV on average (2%), and by 0.13 at most.", "doubts": ["Some of these results are doubtful; see the notes after them."], "adsorption_energy_eV": {"r²SCAN+rVV10": -0.67, "rev-vdW-DF2": -0.61, "vdW-DF2": -0.55, "RPBE": -0.18, "r²SCAN+rVV10 in VASP": -0.67}, "agreement": "The 4 functionals agree on the sign. They span 0.49 eV, or 73% of r²SCAN+rVV10's value.", "lower_product_from_another_start": {"about": "So in r²SCAN+rVV10 the whole adsorbate is at best metastable. The barrier to this wasn't calculated and may be high, and other products may lie lower.", "binding": "It is split into SH (bonded to the surface's Zr) and H (bonded to the surface's Zr). Within the adsorbate 1 S–H bond opened.", "energy_from_the_same_zero_eV": {"r²SCAN+rVV10": -2.33, "rev-vdW-DF2": -1.89, "vdW-DF2": -2.18, "RPBE": -1.38}}, "in_r²SCAN+rVV10": {"geometry": {"about": "A bond here is a distance within 0.4 Å of the sum of two covalent radii, or 0.3 Å with H.", "binding": "Its S is bonded to 1 Zr of the surface.", "bonds_to_the_surface": {"adsorbate S (which had bonds to 2 H) to surface Zr (which had 5 N among its neighbours)": {"ang": [2.84], "bond_index_ICOBI": [0.31]}}, "height_of_its_lowest_S_over_the_outermost_N_and_Zr_ang": 2.82, "its_most_changed_bonds_free_and_adsorbed_ang": {"S–H": [[1.341, 1.352], [1.341, 1.351]]}, "angles_free_and_adsorbed_deg": {"at its bonded S": [[91.9], [92.1]]}, "largest_move_in_the_slab_but_for_H_ang": {"Zr": 0.05}, "shortest_distance_to_its_periodic_images_ang": 9.99}, "parts_of_the_energy_eV": {"straining_the_slab": 0.03, "straining_the_adsorbate": 0.0, "joining_the_two_in_those_shapes": -0.7}, "rVV10's_term_within_the_whole_eV": -0.19, "bader_charges_e": {"net_on_the_adsorbate's_atoms": -0.05, "at_its_closest_bonds_before_and_after": {"adsorbate S (which had bonds to 2 H)": [0.06, -0.05], "surface Zr (which had 5 N among its neighbours)": [1.99, 2.01]}}, "dipole_of_the_free_adsorbate_debye": 1.01, "work_function_clean_and_covered_eV": [2.3, 2.28], "d_band_centre_of_the_clean_site_from_the_fermi_level_eV": {"Zr": 1.4}, "vibrations": {"about": "Harmonic and unscaled. The slab is fixed but for atoms bonded to the adsorbate (unless 6.5 or more times as heavy as their partner), so some modes are partly the slab's. The zero-point change is with all of it fixed. The adsorbed list has only modes with over 12% of their kinetic energy on the adsorbate. Modes against the surface are rough, and those under 100 cm⁻¹ aren't listed.", "free_per_cm": [2717, 2702, 1202], "adsorbed_per_cm": [2572, 2548, 1157, 370, 322, 144], "change_of_zero_point_energy_on_adsorption_eV": 0.04}, "structure": {"about": "In Å, from the slab's nearest atom, with z along the outward normal.", "cell_ang": [[11.67, 0.0, 0.0], [0.0, 11.67, 0.0], [0.0, 0.0, 24.0]], "adsorbate": ["S 0.08 0.02 2.84", "H 1.38 0.39 2.94", "H -0.35 1.29 3.03"], "nearest_atoms_of_the_slab": ["Zr 0.00 0.00 0.00", "N 2.25 0.45 0.09", "N -0.45 2.25 0.08", "N 0.45 -2.25 0.09", "N -2.26 -0.45 0.09", "Zr 1.79 2.70 -0.05", "Zr -2.70 1.80 -0.05", "Zr 2.70 -1.80 -0.05", "Zr 4.49 0.90 -0.04", "Zr -1.80 -2.69 -0.05"]}}, "as_the_other_functionals_relaxed_it": {"rev-vdW-DF2": {"lattice_longer_by_percent": 0.0, "bond_from_its_S_to_Zr_ang": 2.83}, "vdW-DF2": {"lattice_longer_by_percent": 2.4, "bond_from_its_S_to_Zr_ang": 2.92}, "RPBE": {"lattice_longer_by_percent": 0.9, "bond_from_its_S_to_Zr_ang": 2.99}}, "orbital_levels_from_the_vacuum_eV": {"about": "An empty level within 1.2 eV of the vacuum is left out.", "r²SCAN+rVV10": {"free_adsorbate": {"highest_filled": -6.54}}}, "notes_on_the_results": {"doubts": ["In r²SCAN+rVV10, our DFT code gave the warning density_in_vacuum for the slab with the adsorbate.", "In rev-vdW-DF2, our DFT code gave the warning density_in_vacuum for the slab with the adsorbate.", "In vdW-DF2, our DFT code gave the warning density_in_vacuum for the slab with the adsorbate.", "In RPBE, our DFT code gave the warning density_in_vacuum for the slab with the adsorbate."]}, "runs_below": "They are those on the slab with its adsorbate, and any that ran out of memory. The references' had like inputs, and are left out with their warnings. The first steps were stopped after six on purpose, which our DFT code can call a failure.", "run_times": ["relaxations with a learned potential, and not DFT (107 atoms): 14 s on one shared H100.", "search for poses with the learned potential PET-MAD-S 1.6.0 and D3 (107 atoms): 633 s on 16 vCPUs (AMD EPYC).", "r²SCAN+rVV10 first steps from several poses in our DFT code, 4 runs (107 atoms): 527 to 1,564 s each on 8 vCPUs (AMD EPYC, Intel Xeon).", "r²SCAN+rVV10 relaxation in our DFT code, 5 runs (107 atoms): 243 to 1,087 s each on 8 vCPUs (AMD EPYC, Intel Xeon).", "r²SCAN+rVV10 forces at displaced structures, for vibrations, in our DFT code (107 atoms): 2,026 s on 8 vCPUs (AMD EPYC).", "r²SCAN+rVV10 single point in our DFT code, 3 runs (107 atoms): 279 to 519 s each on 16 vCPUs (AMD EPYC, Intel Xeon).", "rev-vdW-DF2 relaxation in our DFT code, 2 runs (107 atoms): 182 to 199 s each on 8 vCPUs (AMD EPYC).", "rev-vdW-DF2 single point in our DFT code, 2 runs (107 atoms): 96 to 99 s each on 16 vCPUs (AMD EPYC).", "vdW-DF2 relaxation in our DFT code, 2 runs (107 atoms): 324 to 630 s each on 8 vCPUs (AMD EPYC).", "vdW-DF2 single point in our DFT code, 2 runs (107 atoms): 107 to 115 s each on 16 vCPUs (AMD EPYC).", "RPBE relaxation in our DFT code, 2 runs (107 atoms): 147 to 250 s each on 8 vCPUs (AMD EPYC).", "RPBE single point in our DFT code, 2 runs (107 atoms): 84 to 110 s each on 16 vCPUs (AMD EPYC)."]}